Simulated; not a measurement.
{"formula": "Sc5HfZn4", "space_group": "P4/mmm", "property": "electric field gradients and quadrupole couplings", "method": {"name": "r²SCAN", "program": "dft", "known_error": "In our tests on 74 crystals, 83 quadrupole couplings of various elements lay typically 10% from the measured ones, and within 25% four times in five, though small ones can be far off."}, "notes": ["The gradients are for atoms at rest. Vzz is the tensor's principal value of largest size. A coupling is the size of eQVzz/h, for the isotope's tabulated quadrupole moment Q (Stone, IAEA, INDC(NDS)-0833, 2021). A site's number counts its element's sites in the structure's order.", "Spin–orbit coupling is left out, which can move the gradients at and beside Hf. In our tests it moved some heavy elements' by next to nothing, and Bi's in Bi₂Se₃ by over half."], "caution": "Some of these results are doubtful; see the notes after them.", "values": {"sites": {"Sc1": {"Vzz_1e21_V_per_m2": -0.2, "asymmetry": 0.0, "Vzz_axis": "along c", "isotope": "45Sc", "quadrupole_coupling_size_MHz": 1.04, "highest_NQR_line_MHz": 0.224}, "Sc2": {"Vzz_1e21_V_per_m2": -0.16, "asymmetry": 0.0, "Vzz_axis": "along c", "isotope": "45Sc", "quadrupole_coupling_size_MHz": 0.835, "highest_NQR_line_MHz": 0.179}, "Sc3": {"Vzz_1e21_V_per_m2": -1.08, "asymmetry": 0.0, "Vzz_axis": "along c", "isotope": "45Sc", "quadrupole_coupling_size_MHz": 5.72, "highest_NQR_line_MHz": 1.23}, "Hf": {"Vzz_1e21_V_per_m2": 6.01, "asymmetry": 0.0, "isotope": "177Hf", "quadrupole_coupling_size_MHz": 489, "highest_NQR_line_MHz": 105}, "Zn1": {"Vzz_1e21_V_per_m2": -0.15, "asymmetry": 0.0, "isotope": "67Zn", "quadrupole_coupling_size_MHz": 0.451, "highest_NQR_line_MHz": 0.135}, "Zn2": {"Vzz_1e21_V_per_m2": -0.76, "asymmetry": 0.0, "isotope": "67Zn", "quadrupole_coupling_size_MHz": 2.24, "highest_NQR_line_MHz": 0.672}}}, "structure": {"cell": {"a": 3.283, "c": 18.052}, "sites": [["Sc", "1a", 0, 0, 0], ["Sc", "2g", 0, 0, 0.1875], ["Sc", "2g", 0, 0, 0.3788], ["Hf", "1d", 0.5, 0.5, 0.5], ["Zn", "2h", 0.5, 0.5, 0.0943], ["Zn", "2h", 0.5, 0.5, 0.282]], "relaxed_in": "r²SCAN", "starting_structure": "a calculated one from the Alexandria database"}, "ground_state": {"method": "r²SCAN", "program": "dft", "energy_above_hull_meV_per_atom": 27, "magnetic_order": "none"}, "notes_on_the_results": {"notes": ["At Hf, Zn1 and Zn2, a coarser mesh of k-points may change the gradient by up to a quarter, or by 0.04 × 10²¹ V/m² where it is small."]}, "run_times": {"this_property": ["r²SCAN single point with electric field gradients (10 atoms, 1,944 k-points): 20 s on 16 vCPUs (AMD EPYC).", "r²SCAN single point with electric field gradients (10 atoms, 968 k-points): 35 s on 4 vCPUs (AMD EPYC).", "Together these used 7.7 vCPU-minutes."]}}